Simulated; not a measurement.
{"material": "amorphous Si₇₆Al₁₈B₆ oxide", "family": "silicate glasses and oxynitrides", "design": {"base": "Si", "second": "Al", "second_percent": 18, "third": "B", "third_percent": 6, "fourth": null, "fourth_percent": 0, "nitrogen": 0}, "nominal_atomic_percent": {"Al": 6.25, "B": 2.08, "O": 65.28, "Si": 26.39}, "method": "One cell of this glass, which learned potentials quenched from the melt and DFT then relaxed. One cell's values scatter about the glass's. Springs kept the hot anions from pairing. So fast a quench leaves more disorder than a real glass has, and the composition may really crystallise or unmix. VASP then calculated the cells in r²SCAN+rVV10 at one k-point, without spin. A cell counts as relaxed if no force is over 0.15 eV/Å. A learned potential proposes how the ions follow a strain or a field, and directions in which it slides are pinned. That can leave one cell's modulus a fifth too high. The moduli are Voigt's averages, an upper bound. Neighbours are counted within 1.32 times the cation's usual distance to its three nearest anions, and their means are over the cations. The mean bond length averages each kind of bond's median. The formation energy is from the elements' crystals and molecules, whose runs had their own cutoff and k-meshes, with no correction. The electrons' responses are plain r²SCAN's. The spectrum is of independent electrons on a finer mesh, with the empty bands raised by HSE06's shift. Tauc's line is fitted where α is 30,000 to 200,000 per cm, and no gap is given where it ends well below the cells' lowest transitions. The index is at 633 nm, from ε∞ in a finite field, with that spectrum's dispersion.", "check_against_measurements": {"summary": "Against measurements on dense films and bulk glasses of oxides and oxynitrides, this method's mean error, and its root-mean-square error in a change, were: density 1% low and 5% (45 cases); Young's modulus 18% low and 21% (29 cases); index 1% high and 3% (34 cases); dielectric constant κ 3% low and 37% (76 cases); Tauc gap 13% low and 23% (31 cases, and 1 with no value). Over amorphous materials of all sorts, they were 1% high and 2% for 50 bond lengths, and 1% high and 13% for 53 coordination numbers. No formation energy or thermal conductivity was compared.", "properties": {"density": {"bar": "met", "least_change_taken_as_resolved": "12%"}, "Young's modulus": {"bar": "missed, with an error in a change of 21% (23% among films), against a bar of 11% and 64% for predicting no change", "least_change_taken_as_resolved": "26%"}, "refractive index": {"bar": "missed, with an error in a change of 4.1% among films, against a bar of 3.5% and 19% for predicting no change", "least_change_taken_as_resolved": "7%"}, "dielectric constant κ": {"bar": "missed, with an error in a change of 37% (45% among films), against a bar of 15% and 90% for predicting no change", "least_change_taken_as_resolved": "57%"}, "Tauc gap": {"bar": "missed, with an error in a change of 23%, against a bar of 9% and 39% for predicting no change", "least_change_taken_as_resolved": "26%"}, "mean bond length": {"bar": "missed, with an error in a change of 2.7% among films, against a bar of 2% and 22% for predicting no change", "least_change_taken_as_resolved": "4%"}, "mean coordination number": {"bar": "missed, with an error in a change of 13% (15% among films), against a bar of 10% and 69% for predicting no change", "least_change_taken_as_resolved": "17%"}}}, "atoms_in_the_cell": {"Al": 6, "B": 2, "O": 64, "Si": 26}, "density_g_per_cm3": 2.238, "youngs_modulus_gpa": 68.369, "mean_coordination": 3.971, "mean_bond_length_angstrom": 1.631, "formation_energy_ev_per_atom": -2.93, "static_dielectric_constant": 4.063, "refractive_index": 1.478, "tauc_gap_ev": 6.946, "bulk_modulus_gpa": 37.684, "shear_modulus_gpa": 28.544, "electronic_dielectric_constant": 2.16, "hse06_gap_between_levels_at_gamma_ev": 5.976, "failures": [], "structure_from_the_learned_potential": {"cubic_cell_side_angstrom": 11.316, "positions_angstrom": {"Al": [[8.278, 1.788, 2.753], [3.263, 5.319, 10.425], [8.477, 2.429, 5.817], [10.409, 0.53, 1.212], [0.282, 7.986, 2.269], [10.612, 3.726, 3.755]], "B": [[6.647, 8.623, 10.136], [6.473, 1.881, 0.43]], "O": [[0.8, 0.507, 1.584], [1.742, 4.441, 6.531], [0.401, 0.509, 4.221], [9.637, 0.822, 2.729], [10.324, 10.468, 5.438], [2.164, 6.677, 5.039], [6.345, 4.022, 1.868], [9.222, 1.06, 6.579], [3.735, 3.602, 2.306], [1.449, 9.319, 4.851], [9.993, 10.352, 0.513], [6.953, 4.784, 9.577], [8.859, 3.6, 2.829], [0.2, 8.149, 0.389], [4.224, 9.263, 8.778], [2.186, 10.999, 8.161], [0.683, 7.434, 9.289], [9.009, 0.344, 9.431], [6.309, 5.947, 7.416], [7.939, 3.947, 6.404], [2.629, 1.299, 3.207], [4.18, 3.773, 7.355], [5.497, 8.597, 10.909], [6.279, 8.529, 5.451], [10.968, 8.985, 7.381], [4.49, 4.636, 0.045], [3.936, 8.63, 4.298], [1.921, 7.822, 2.721], [7.973, 8.194, 3.34], [5.12, 2.107, 0.616], [3.481, 3.087, 4.903], [8.857, 8.009, 0.763], [4.092, 10.056, 6.424], [0.573, 1.027, 6.587], [8.48, 4.242, 0.265], [10.118, 2.51, 4.976], [2.771, 8.358, 10.668], [8.974, 8.251, 5.694], [6.981, 2.313, 10.534], [11.3, 5.058, 4.634], [5.528, 1.859, 6.031], [9.144, 3.006, 9.291], [8.542, 9.914, 7.584], [10.305, 6.893, 2.602], [7.263, 9.802, 9.945], [10.98, 9.467, 2.963], [7.521, 6.235, 5.1], [0.325, 6.575, 6.819], [4.595, 6.579, 9.538], [1.937, 6.078, 11.277], [0.081, 1.291, 9.115], [5.72, 10.835, 4.61], [7.262, 1.439, 1.419], [5.154, 1.746, 3.424], [2.194, 8.444, 7.435], [10.101, 1.778, 0.049], [2.256, 2.286, 8.082], [2.472, 4.696, 9.068], [5.658, 4.451, 5.332], [7.022, 7.473, 9.464], [0.526, 2.885, 2.906], [7.888, 6.0, 2.125], [9.694, 8.972, 9.732], [7.513, 1.636, 4.43]], "Si": [[1.06, 1.387, 2.86], [6.243, 6.116, 9.016], [2.598, 3.826, 7.76], [4.907, 3.615, 1.184], [7.894, 4.465, 1.749], [9.972, 8.897, 0.0], [7.633, 7.828, 4.882], [3.697, 2.455, 3.43], [4.225, 8.22, 9.996], [2.4, 8.076, 4.229], [9.94, 1.622, 9.8], [4.71, 3.294, 5.927], [7.914, 3.586, 10.204], [4.991, 9.493, 5.191], [6.901, 5.142, 6.107], [8.662, 10.137, 9.186], [1.255, 1.045, 8.041], [9.652, 9.385, 6.57], [3.121, 9.754, 7.68], [8.796, 7.307, 2.239], [5.955, 1.105, 4.646], [1.045, 5.643, 5.682], [0.721, 7.831, 7.723], [0.204, 10.166, 4.258], [10.583, 1.01, 5.661], [1.401, 7.459, 10.725]]}}, "structure_relaxed_by_dft": {"cubic_cell_side_angstrom": 11.286, "positions_angstrom": {"Al": [[8.268, 1.768, 2.755], [3.249, 5.313, 10.393], [8.47, 2.427, 5.819], [10.387, 0.528, 1.196], [0.272, 7.946, 2.259], [10.581, 3.715, 3.728]], "B": [[6.619, 8.6, 10.143], [6.462, 1.849, 0.436]], "O": [[0.806, 0.499, 1.565], [1.729, 4.424, 6.497], [0.413, 0.502, 4.199], [9.628, 0.803, 2.722], [10.293, 10.457, 5.419], [2.164, 6.654, 5.017], [6.322, 3.998, 1.851], [9.224, 1.073, 6.593], [3.715, 3.594, 2.295], [1.441, 9.286, 4.836], [9.975, 10.327, 0.494], [6.922, 4.766, 9.552], [8.837, 3.582, 2.819], [0.181, 8.117, 0.39], [4.232, 9.237, 8.767], [2.191, 10.968, 8.151], [0.672, 7.418, 9.266], [8.974, 0.35, 9.407], [6.287, 5.948, 7.396], [7.92, 3.936, 6.41], [2.635, 1.287, 3.195], [4.17, 3.779, 7.345], [5.473, 8.57, 10.926], [6.274, 8.506, 5.45], [10.948, 8.987, 7.362], [4.472, 4.585, 0.011], [3.934, 8.609, 4.278], [1.917, 7.799, 2.696], [7.944, 8.183, 3.326], [5.106, 2.067, 0.63], [3.464, 3.08, 4.899], [8.817, 7.994, 0.756], [4.089, 10.034, 6.407], [0.602, 1.027, 6.559], [8.461, 4.226, 0.259], [10.095, 2.501, 4.95], [2.746, 8.351, 10.653], [8.972, 8.232, 5.669], [6.963, 2.299, 10.509], [11.258, 5.046, 4.609], [5.515, 1.857, 6.029], [9.12, 3.001, 9.247], [8.497, 9.894, 7.556], [10.264, 6.854, 2.589], [7.23, 9.784, 9.938], [10.933, 9.423, 2.951], [7.522, 6.214, 5.087], [0.317, 6.569, 6.788], [4.569, 6.565, 9.529], [1.927, 6.059, 11.264], [0.078, 1.266, 9.087], [5.715, 10.809, 4.594], [7.261, 1.415, 1.422], [5.155, 1.762, 3.427], [2.204, 8.417, 7.417], [10.082, 1.786, 0.046], [2.246, 2.298, 8.076], [2.444, 4.737, 9.024], [5.648, 4.441, 5.311], [6.997, 7.454, 9.462], [0.528, 2.875, 2.882], [7.844, 5.984, 2.113], [9.656, 8.944, 9.69], [7.512, 1.634, 4.431]], "Si": [[1.067, 1.376, 2.845], [6.215, 6.105, 8.999], [2.583, 3.835, 7.739], [4.883, 3.585, 1.168], [7.868, 4.449, 1.74], [9.938, 8.871, 11.274], [7.623, 7.808, 4.871], [3.69, 2.453, 3.425], [4.208, 8.21, 9.998], [2.402, 8.05, 4.206], [9.915, 1.623, 9.765], [4.696, 3.291, 5.921], [7.888, 3.575, 10.165], [4.988, 9.468, 5.178], [6.886, 5.134, 6.098], [8.618, 10.115, 9.161], [1.267, 1.042, 8.023], [9.626, 9.373, 6.556], [3.129, 9.729, 7.671], [8.757, 7.288, 2.229], [5.951, 1.106, 4.645], [1.036, 5.63, 5.658], [0.723, 7.819, 7.7], [0.197, 10.132, 4.236], [10.572, 1.009, 5.647], [1.387, 7.436, 10.702]]}}, "run_times": ["melt and quench on the learned potential PET-MAD-S 1.6 (with VASP's single points, to correct its pressure), 6 runs (98 atoms): 5,782 to 10,443 s each on 4 vCPUs (AMD EPYC).", "r²SCAN+rVV10 relaxation in VASP, 6 runs (98 atoms): 225 to 1,496 s each on 16 vCPUs (AMD EPYC, Intel Xeon).", "r²SCAN response to a field in VASP, 4 runs (98 atoms): 878 to 1,604 s each on 16 vCPUs (AMD EPYC, Intel Xeon).", "r²SCAN+rVV10 force constants in VASP, 4 runs (98 atoms): 401 to 1,010 s each on 16 vCPUs (AMD EPYC, Intel Xeon).", "r²SCAN+rVV10 elastic constants in VASP, 6 runs (98 atoms): 596 to 1,481 s each on 16 vCPUs (AMD EPYC).", "HSE06 levels in VASP, 4 runs (98 atoms): 117 to 183 s each on 16 vCPUs (AMD EPYC).", "r²SCAN optical spectrum in VASP, 4 runs (98 atoms): 370 to 722 s each on 16 vCPUs (AMD EPYC, Intel Xeon).", "r²SCAN response to a field in VASP (again, by damped steps, as the Born charges had missed their sum rule) (98 atoms): 1,934 s on 16 vCPUs (AMD EPYC)."]}